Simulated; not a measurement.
{"formula": "Ge2Sb2Se5", "space_group": "P-3m1", "property": "infrared spectrum", "method": {"name": "r²SCAN+rVV10, from the harmonic vibrations at Γ and the Born charges, with the response to a field in r²SCAN", "program": "dft", "known_error": "In our tests of r²SCAN on 200 measured infrared and Raman lines of 41 crystals, half of the frequencies were within 1.6% and nine in ten within 7%, soft ones worst, but no intensity was compared with a measurement."}, "notes": ["By symmetry, the optical modes are 4A1g + 4Eg, seen in Raman spectra alone; and 4A2u + 4Eu, seen in infrared spectra alone.", "Only a few kinds of bond are examined in naming a mode's motion, so it may also stretch others.", "The lines are at their harmonic, transverse frequencies, and a negative one is imaginary. Stability away from Γ wasn't calculated. Intensities are areas, averaged over directions and for a mole of the formula as it's written. A relative one has the largest as 100, and is null where symmetry forbids the line. Brackets give the direction of the field that is absorbed. Only the main shares of the kinetic energy are given.", "The values leave out spin–orbit coupling."], "caution": "Some of these results are doubtful; see the notes after them.", "structure": {"cell": {"a": 3.997, "c": 16.174}, "sites": [["Ge", "2d", "1/3", "2/3", 0.0998], ["Sb", "2c", 0, 0, 0.3156], ["Se", "1a", 0, 0, 0], ["Se", "2d", "1/3", "2/3", 0.4114], ["Se", "2d", "1/3", "2/3", 0.8027]], "relaxed_in": "r²SCAN+rVV10", "starting_structure": "a calculated one, made by putting other elements into a structure from the Materials Project or the Crystallography Open Database and relaxing it with the learned potential PET-OMat"}, "values": {"infrared_active_lines": 8, "strongest_line_cm-1": null, "as_calculated_for_the_unstable_structure": {"strongest_line_cm-1": null, "its_intensity_km_per_mol": null, "total_intensity_km_per_mol": 10035, "highest_polar_longitudinal_frequency_cm-1": 208, "lines": [{"frequency_cm-1": -61, "symmetry": "Eu (⊥ c)", "relative_intensity": 100, "raman_active": false, "kinetic_energy": "Ge 50%, Se 43%"}, {"frequency_cm-1": 30, "symmetry": "Eg", "relative_intensity": null, "raman_active": true, "kinetic_energy": "Sb 65%, Se 26%"}, {"frequency_cm-1": 53, "symmetry": "A1g", "relative_intensity": null, "raman_active": true, "kinetic_energy": "Se 48%, Sb 47%"}, {"frequency_cm-1": 56, "symmetry": "Eu (⊥ c)", "relative_intensity": 5, "raman_active": false, "kinetic_energy": "Sb 44%, Se 29%, Ge 27%"}, {"frequency_cm-1": 79, "symmetry": "Eg", "relative_intensity": null, "raman_active": true, "kinetic_energy": "Ge 82%"}, {"frequency_cm-1": 88, "symmetry": "A2u (∥ c)", "relative_intensity": 0, "raman_active": false, "kinetic_energy": "Se 59%, Sb 22%, Ge 19%"}, {"frequency_cm-1": 102, "symmetry": "Eg", "relative_intensity": null, "raman_active": true, "kinetic_energy": "Se 77%, Sb 21%", "motion": "stretches Sb–Se"}, {"frequency_cm-1": 123, "symmetry": "Eu (⊥ c)", "relative_intensity": 4, "raman_active": false, "kinetic_energy": "Se 81%, Sb 16%", "motion": "stretches Sb–Se"}, {"frequency_cm-1": 132, "symmetry": "A1g", "relative_intensity": null, "raman_active": true, "kinetic_energy": "Se 68%, Ge 27%"}, {"frequency_cm-1": 138, "symmetry": "Eu (⊥ c)", "relative_intensity": 0, "raman_active": false, "kinetic_energy": "Se 98%"}, {"frequency_cm-1": 139, "symmetry": "A2u (∥ c)", "relative_intensity": 10, "raman_active": false, "kinetic_energy": "Se 50%, Ge 46%"}, {"frequency_cm-1": 140, "symmetry": "Eg", "relative_intensity": null, "raman_active": true, "kinetic_energy": "Se 86%", "motion": "stretches Sb–Se"}, {"frequency_cm-1": 158, "symmetry": "A2u (∥ c)", "relative_intensity": 0, "raman_active": false, "kinetic_energy": "Se 92%"}, {"frequency_cm-1": 189, "symmetry": "A1g", "relative_intensity": null, "raman_active": true, "kinetic_energy": "Ge 67%, Se 33%"}, {"frequency_cm-1": 206, "symmetry": "A2u (∥ c)", "relative_intensity": 0, "raman_active": false, "kinetic_energy": "Se 49%, Sb 42%", "motion": "stretches Sb–Se"}, {"frequency_cm-1": 210, "symmetry": "A1g", "relative_intensity": null, "raman_active": true, "kinetic_energy": "Se 51%, Sb 49%", "motion": "stretches Sb–Se"}]}}, "ground_state": {"method": "r²SCAN+rVV10", "program": "dft", "energy_above_hull_meV_per_atom": 41, "magnetic_order": "none"}, "notes_on_the_results": {"notes": ["The mode at 61i cm⁻¹ would give the strongest line if its frequency were real. No line or strength counts as a value, since the structure is unstable.", "The Born charges, as means over directions and each element's atoms, are 5.69 for Ge, 6.47 for Sb and −4.86 for Se. A line's dipole needn't follow from the mean Born charges, since their principal values run from 3.34 to 6.87 for Ge, from 3.19 to 8.10 for Sb and from −6.70 to −1.32 for Se.", "An imaginary frequency means that in r²SCAN+rVV10 the crystal would distort along that vibration. Moving the atoms along the vibration at 61i cm⁻¹ would lower the space group to Cm or C2, or further, depending on how its components are combined.", "The remaining notes are on the crystal's structure and ground state.", "In r²SCAN+rVV10, a gap as narrow as this crystal's is often half the real one, or less."]}, "run_times": {"this_property": ["r²SCAN+rVV10 finite-difference Γ-point phonons with their ground state (9 atoms, 225 k-points): 3.9 min on 4 vCPUs (Intel Xeon Platinum 8488C).", "r²SCAN DFPT permittivity and Born charges with their ground state (9 atoms, 225 k-points, 3,528-point k-mesh for the density and further k-points of its own for the field's response): 84 s on 16 vCPUs (Intel Xeon 6975P-C).", "Together these used 38 vCPU-minutes."]}}